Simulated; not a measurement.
{"formula": "Na3Si17", "space_group": "Fd-3m", "property": "the elastic constants, and the bulk, shear and Young's moduli, in HSE06", "method": {"name": "small strains in HSE06, starting from the crystal as relaxed in HSE06", "program": "dft", "run_in": "HSE06", "in_general": "The crystal is relaxed in HSE06, with D3 dispersion if its ground state is in HSE06+D3 or has layers, chains or molecules, and strained slightly along each independent direction, in its magnetic order. Each cell's atoms are relaxed on a coarse k-mesh, and r²SCAN's change of stress on a fine one corrects for that, except in magnetic, correlated or nearly gapless insulators. The moduli are Hill's means at 0 K. The DFT code relaxes the crystal and each strained cell's atoms, and gives the stresses. Our own scripts combine them and fit the constants."}, "structure": {"origin_choice": 2, "cell": {"a": 14.701}, "sites": [["Na", "8a", 0.125, 0.125, 0.125], ["Na", "16d", 0.5, 0.5, 0.5], ["Si", "8b", 0.375, 0.375, 0.375], ["Si", "32e", 0.2821, 0.2821, 0.2821], ["Si", "96g", 0.0673, 0.0673, 0.8712]], "relaxed_in": "HSE06", "starting_structure": "a measured one from the Crystallography Open Database"}, "values": {"bulk_modulus_in_HSE06_in_GPa": null, "shear_modulus_in_HSE06_in_GPa": null, "Young's_modulus_in_HSE06_in_GPa": null}, "notes_on_the_results": {"notes": ["There are no elastic constants in HSE06. The strained cells are first relaxed in r²SCAN, from the hybrid's structure. There a strain of about 2% moves atoms by up to 0.54 Å, too far for the stresses to be taken as linear in it. So in that functional, and at that lattice, the crystal is very soft along that motion, or unstable."]}, "run_times": {"this_calculation": ["r²SCAN relaxation in a fixed cell for the elastic constants, 3 runs (40 atoms, 6×6×6 k-mesh): from 22 s (3 steps) to 5.6 min (12 steps) on 16 vCPUs, summing to 8.3 min."]}}